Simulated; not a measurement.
{"formula": "Ni2RhP", "space_group": "Cmcm", "property": "optical response and colour of a metal", "method": {"name": "r²SCAN", "program": "dft", "known_error": "In our tests on 21 metals, its reflectance near 633 nm missed the measured one by 4 percentage points in the median, but by 19 to 28 in copper, TiN and AuAl₂, and in an earlier test by 38 in VN."}, "notes": ["The spectrum is that of independent particles, without local fields or spin–orbit coupling. The free electrons' damping isn't calculated, but taken as 0.1 eV. The transitions between bands are smeared by 0.1 eV, and their lifetimes, which would smooth peaks and dips, are left out.", "A reflectance is a flat surface's at normal incidence, and the colour is that of its mirror reflection in daylight. They and ε are means over polarisations. The film is free-standing and has that mean ε, and the sunlight is AM1.5G. The sphere is far smaller than the wavelength, and a value for a range is a mean over photon energy.", "The lowest plasmon is taken as the first energy at which ε₁ rises through zero with an ε₂ under 2, or under 5 if that zero is sharp. The strongest peak of energy loss can lie far higher. Over 8 eV ε₁ often grazes zero, so the plasmon can be many eV wide, and another zero could have counted. Its energy hasn't been tested against measurement."], "values": {"unscreened_plasma_energy_of_free_electrons_eV": 3.83, "least_unscreened_plasma_energy_over_polarisations_eV": 3.38, "polarisation_of_plasmon_and_onset": "along b", "lowest_plasmon_eV": 22.49, "interband_onset_eV": null, "reflectance_percent": {"450 nm": 49, "550 nm": 56, "633 nm": 56, "650 nm": 57}, "permittivity_at_633_nm": {"ε1": -2.4, "ε2": 20}, "interband_ε2": {"0.5 eV": 99, "0.75 eV": 68, "1 eV": 39, "1.25 eV": 27, "1.5 eV": 21, "2 eV": 20, "3 eV": 12, "5 eV": 6.5}, "plasmonic_quality_−ε1/ε2_at_633_nm": 0.12, "colour_CIELAB": {"L*": 79, "a*": -1, "b*": 6, "C*": 6}, "sunlight_absorbed_by_an_opaque_piece_percent": 40, "daylight_through_a_10_nm_film_percent": 25, "width_of_hyperbolic_range_eV": 0.0, "absorption_of_a_small_sphere_in_water_um2_per_um3": {"400 to 700 nm": 18, "700 to 1350 nm": 5.3}, "mean_interband_ε2_from_800_to_2500_nm": 47}, "structure": {"cell": {"a": 3.468, "b": 8.011, "c": 6.631}, "sites": [["Ni", "8f", 0, 0.1467, 0.0575], ["Rh", "4c", 0, 0.4426, 0.25], ["P", "4c", 0, 0.7372, 0.25]], "relaxed_in": "r²SCAN", "starting_structure": "a calculated one from the Alexandria database"}, "ground_state": {"method": "r²SCAN", "program": "dft", "energy_above_hull_meV_per_atom": 49, "magnetic_order": "none"}, "notes_on_the_results": {"notes": ["The free electrons' plasma energy is 3.83 eV (3.4 along a, 4.4 along b and 3.7 along c). The plasmon is given for light polarised along b, where the crystal conducts best. That polarisation's ε₁ first rises through zero at 3.00 eV, but with an ε₂ of 12 that is too damped to count as a plasmon. The lowest zero that is sharp, or has little loss, is the plasmon at 22.49 eV.", "Up to 8 eV, the mean ε₂ of the transitions between bands has a local peak of 6.5 at 7.4 eV. For light polarised along b, the ε₂ of the transitions between bands is already over 1 at 0.3 eV, the lowest energy that is looked at, so no onset is given. A clear window, in which it stays under 1 just above the plasmon, is looked for only where the plasmon lies under 5 eV.", "At 633 nm, depending on the polarisation, it reflects 58% along a, 53% along b and 58% along c, a contrast of 5 points.", "The absorption of a small sphere of it in water has no strong, clear peak between 0.5 and 5 eV, but rises to 60 μm² per μm³ by 5 eV. The sphere's plasmon needs ε₁ near −3.5 and a small ε₂.", "From 3.31 eV to 4.67 eV, ε₁ is negative for one polarisation and positive for another, and that is the widest of several such stretches. But to count as hyperbolic it has to be larger in size than ε₂ in both, and no such range is 0.05 eV wide. Within that stretch it comes nearest at 3.82 eV, where ε is −0.74 + 9.1i along a, 0.46 + 9.7i along b and 0.70 + 9.0i along c."]}, "run_times": {"this_property": ["r²SCAN single point with independent-particle optics (8 atoms, 800 k-points, 400-point k-mesh for the optics, 121 bands, k·p interpolation between the k-points): 1.8 min on 4 vCPUs (AMD EPYC)."]}}